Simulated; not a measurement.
{"formula": "C17H14O3", "space_group": "P-1", "property": "electric field gradients and quadrupole couplings", "method": {"name": "r²SCAN+rVV10", "program": "dft", "known_error": "In our tests on 74 crystals, 83 quadrupole couplings of various elements lay typically 10% from the measured ones, and within 25% four times in five, though small ones can be far off."}, "notes": ["The gradients are for atoms at rest. Vzz is the tensor's principal value of largest size. A coupling is the size of eQVzz/h, for the isotope's tabulated quadrupole moment Q (Stone, IAEA, INDC(NDS)-0833, 2021). A site's number counts its element's sites in the structure's order.", "Our tests had no ²H. Where water or a CH₃, NH₃ or NH₄ group turns, a measured coupling is an average, and can be far smaller.", "The remaining notes are on the crystal's structure and ground state.", "In a crystal of molecules, the gap in r²SCAN+rVV10 was typically 35 to 45% narrower than by G₀W₀ in our tests."], "caution": "Some of these results are doubtful; see the notes after them.", "structure": {"cell": {"a": 7.125, "b": 8.054, "c": 11.453, "alpha": 95.76, "beta": 104.02, "gamma": 103.15}, "sites": [["C", "2i", -0.0069, 0.4595, 0.2042], ["C", "2i", 0.0196, 0.275, 0.5034], ["C", "2i", 0.0232, 0.1012, 0.7029], ["C", "2i", 0.0214, 0.2624, 0.0399], ["C", "2i", 0.1021, 0.4169, 0.1241], ["C", "2i", 0.1571, 0.8499, 0.959], ["C", "2i", 0.15, 0.9312, 0.3918], ["C", "2i", 0.1521, 0.8403, 0.4902], ["C", "2i", 0.1891, 0.6513, 0.7981], ["C", "2i", 0.1982, 0.2992, 0.5944], ["C", "2i", 0.199, 0.2169, 0.6965], ["C", "2i", 0.2632, 0.8074, 0.8781], ["C", "2i", 0.293, 0.5284, 0.1231], ["C", "2i", 0.3196, 0.1535, 0.3059], ["C", "2i", 0.3766, 0.2693, 0.8027], ["C", "2i", 0.4421, 0.6224, 0.2197], ["C", "2i", 0.4501, 0.624, 0.3515], ["H", "2i", 0.0192, 0.343, 0.4265], ["H", "2i", 0.0305, 0.0392, 0.7828], ["H", "2i", 0.0477, 0.5826, 0.265], ["H", "2i", 0.1039, 0.2314, 0.9762], ["H", "2i", 0.2153, 0.972, 0.0208], ["H", "2i", 0.1957, 0.2144, 0.2977], ["H", "2i", 0.2735, 0.6147, 0.7373], ["H", "2i", 0.2902, 0.8667, 0.5626], ["H", "2i", 0.3034, 0.0779, 0.2174], ["H", "2i", 0.3218, 0.5338, 0.0342], ["H", "2i", 0.3316, 0.5239, 0.3666], ["H", "2i", 0.4039, 0.8953, 0.8796], ["H", "2i", 0.4612, 0.253, 0.3338], ["H", "2i", 0.4447, 0.7502, 0.3946], ["O", "2i", 0.325, 0.0482, 0.3983], ["O", "2i", 0.3651, 0.408, 0.5814], ["O", "2i", 0.3704, 0.2308, 0.9032]], "relaxed_in": "r²SCAN+rVV10", "starting_structure": "a measured one from the Crystallography Open Database"}, "values": {"sites": {"C1": {"Vzz_1e21_V_per_m2": 2.94, "asymmetry": 0.14}, "C2": {"Vzz_1e21_V_per_m2": 2.28, "asymmetry": 0.2}, "C3": {"Vzz_1e21_V_per_m2": 2.23, "asymmetry": 0.2}, "C4": {"Vzz_1e21_V_per_m2": 3.28, "asymmetry": 0.15}, "C5": {"Vzz_1e21_V_per_m2": 2.61, "asymmetry": 0.34}, "C6": {"Vzz_1e21_V_per_m2": 3.06, "asymmetry": 0.13}, "C7": {"Vzz_1e21_V_per_m2": -3.24, "asymmetry": 0.33}, "C8": {"Vzz_1e21_V_per_m2": 2.75, "asymmetry": 0.2}, "C9": {"Vzz_1e21_V_per_m2": 2.91, "asymmetry": 0.16}, "C10": {"Vzz_1e21_V_per_m2": -3.41, "asymmetry": 0.19}, "C11": {"Vzz_1e21_V_per_m2": 1.65, "asymmetry": 0.1}, "C12": {"Vzz_1e21_V_per_m2": 3.3, "asymmetry": 0.09}, "C13": {"Vzz_1e21_V_per_m2": 3.98, "asymmetry": 0.24}, "C14": {"Vzz_1e21_V_per_m2": 4.33, "asymmetry": 0.09}, "C15": {"Vzz_1e21_V_per_m2": 4.33, "asymmetry": 0.2}, "C16": {"Vzz_1e21_V_per_m2": 1.86, "asymmetry": 0.62}, "C17": {"Vzz_1e21_V_per_m2": 4.63, "asymmetry": 0.23}, "H1": {"Vzz_1e21_V_per_m2": 2.87, "asymmetry": 0.07, "isotope": "2H", "quadrupole_coupling_size_MHz": 0.199, "highest_NQR_line_MHz": 0.152}, "H2": {"Vzz_1e21_V_per_m2": 2.87, "asymmetry": 0.07, "isotope": "2H", "quadrupole_coupling_size_MHz": 0.198, "highest_NQR_line_MHz": 0.152}, "H3": {"Vzz_1e21_V_per_m2": 2.85, "asymmetry": 0.07, "isotope": "2H", "quadrupole_coupling_size_MHz": 0.197, "highest_NQR_line_MHz": 0.151}, "H4": {"Vzz_1e21_V_per_m2": 2.7, "asymmetry": 0.06, "isotope": "2H", "quadrupole_coupling_size_MHz": 0.186, "highest_NQR_line_MHz": 0.143}, "H5": {"Vzz_1e21_V_per_m2": 2.91, "asymmetry": 0.05, "isotope": "2H", "quadrupole_coupling_size_MHz": 0.201, "highest_NQR_line_MHz": 0.154}, "H6": {"Vzz_1e21_V_per_m2": 2.67, "asymmetry": 0.08, "isotope": "2H", "quadrupole_coupling_size_MHz": 0.185, "highest_NQR_line_MHz": 0.142}, "H7": {"Vzz_1e21_V_per_m2": 2.87, "asymmetry": 0.06, "isotope": "2H", "quadrupole_coupling_size_MHz": 0.198, "highest_NQR_line_MHz": 0.152}, "H8": {"Vzz_1e21_V_per_m2": 2.89, "asymmetry": 0.05, "isotope": "2H", "quadrupole_coupling_size_MHz": 0.2, "highest_NQR_line_MHz": 0.152}, "H9": {"Vzz_1e21_V_per_m2": 2.71, "asymmetry": 0.07, "isotope": "2H", "quadrupole_coupling_size_MHz": 0.187, "highest_NQR_line_MHz": 0.144}, "H10": {"Vzz_1e21_V_per_m2": 2.74, "asymmetry": 0.05, "isotope": "2H", "quadrupole_coupling_size_MHz": 0.189, "highest_NQR_line_MHz": 0.144}, "H11": {"Vzz_1e21_V_per_m2": 2.75, "asymmetry": 0.08, "isotope": "2H", "quadrupole_coupling_size_MHz": 0.19, "highest_NQR_line_MHz": 0.146}, "H12": {"Vzz_1e21_V_per_m2": 2.92, "asymmetry": 0.06, "isotope": "2H", "quadrupole_coupling_size_MHz": 0.202, "highest_NQR_line_MHz": 0.154}, "H13": {"Vzz_1e21_V_per_m2": 2.76, "asymmetry": 0.09, "isotope": "2H", "quadrupole_coupling_size_MHz": 0.191, "highest_NQR_line_MHz": 0.147}, "H14": {"Vzz_1e21_V_per_m2": 2.57, "asymmetry": 0.07, "isotope": "2H", "quadrupole_coupling_size_MHz": 0.178, "highest_NQR_line_MHz": 0.136}, "O1": {"Vzz_1e21_V_per_m2": 17.4, "asymmetry": 0.75, "Vzz_axis": "at 31° to its shortest bond (to C)", "isotope": "17O", "quadrupole_coupling_size_MHz": 10.8, "highest_NQR_line_MHz": 2.97}, "O2": {"Vzz_1e21_V_per_m2": 16.6, "asymmetry": 0.89, "Vzz_axis": "at 33° to its shortest bond (to C)", "isotope": "17O", "quadrupole_coupling_size_MHz": 10.3, "highest_NQR_line_MHz": 2.77}, "O3": {"Vzz_1e21_V_per_m2": -17.0, "asymmetry": 0.11, "Vzz_axis": "at 90° to its shortest bond (to C)", "isotope": "17O", "quadrupole_coupling_size_MHz": 10.5, "highest_NQR_line_MHz": 3.14}}}, "ground_state": {"method": "r²SCAN+rVV10", "program": "dft", "energy_above_hull_meV_per_atom": 227, "magnetic_order": "none"}, "notes_on_the_results": {"notes": ["By Löwdin's projections, O1's p orbital along the axis of Vzz holds 1.25 electrons, and the two across it 1.73 each on average; O2's p orbital along the axis of Vzz holds 1.26 electrons, and the two across it 1.72 each on average; O3's p orbital along the axis of Vzz holds 1.85 electrons, and the two across it 1.45 each on average. These counts move charge from anions to cations, so they compare only between sites with like neighbours, and to about 0.03 electron. In our tests such counts followed large changes of a gradient, but not always those of about 10%.", "Where the asymmetry is near 1, Vzz's sign and axis say little.", "The remaining notes are on the crystal's structure and ground state.", "Its volume ends 7% smaller than in the measured structure from which it began. The calculation leaves out thermal and zero-point expansion."]}, "run_times": {"this_property": ["r²SCAN+rVV10 single point with electric field gradients (68 atoms, 72 k-points): 15 s on 16 vCPUs (AMD EPYC).", "r²SCAN+rVV10 single point (68 atoms, 72 k-points): 51 s on 16 vCPUs (Intel Xeon).", "Together these used 18 vCPU-minutes."]}}